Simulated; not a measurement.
{"formula": "ZrTiN", "space_group": "C2/m", "property": "magnetic ground state among collinear orders", "method": {"name": "r²SCAN", "program": "dft", "known_error": "On metals with no moment on V to Ni or in an f shell in our tests, it told rightly whether a magnet has a net moment or is an antiferromagnet in 4 of 7, gave moments to 7 of 18 that have no magnetic order, and made weak magnets' moments several times too large. Its competing phases and elements may have used one too. Put on one zero, their energies agreed within 0.13 meV per atom in nine of ten, but about one magnetic run in fifty ended in another state."}, "notes": ["The moments are spins alone, and a site's is that within a sphere whose radius is about 0.4 of its atom's shortest bond."], "caution": "Some of these results are doubtful; see the notes after them.", "structure": {"cell": {"a": 11.296, "b": 3.152, "c": 5.405, "beta": 116.18}, "sites": [["Zr", "4i", 0.1202, 0, 0.303], ["Ti", "4i", 0.3601, 0, 0.1863], ["N", "4i", 0.2486, 0, 0.762]], "relaxed_in": "r²SCAN", "starting_structure": "a calculated one from the Alexandria database"}, "values": {"magnetic_order": "ferromagnetic", "kind_of_order_is_decided_in_this_method": false, "net_moment_μB_per_formula_unit": 0.28, "magnetisation_T": 0.076, "site_moments_μB": {"Zr": 0.04, "Ti": 0.08}, "spin_polarisation_at_fermi_level_percent": -3, "list_of_orders": [{"order": "parallel spins", "energy_meV_per_magnetic_atom": 0}, {"order": "no moments", "energy_meV_per_magnetic_atom": 1.1}]}, "ground_state": {"method": "r²SCAN", "program": "dft", "energy_above_hull_meV_per_atom": 61}, "notes_on_the_results": {"notes": ["By their coarse meshes of k-points, the list's energies can be several meV off.", "The polarisation is averaged over about 0.1 eV, and is negative since it favours the minority spin.", "The magnetic order is undecided, since the lowest states are too close to rank with confidence. The values are for one of them. The pairs that N bridges at over 140° are Ti–N–Zr at 4.33 Å (178°) and 4.38 Å (174°). DFT often gives a metal weak moments that the real one lacks, so this one's may not be real.", "This is the lowest state found from seven collinear starts. The list's distances and energies, per Zr or Ti atom, are from rougher runs with fewer k-points, on the structure relaxed from parallel spins. With the two compared states relaxed and with the full k-points, the best other state lies 1.0 meV per Zr or Ti atom higher."]}}